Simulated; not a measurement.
{"formula": "Y3MnNi8", "space_group": "R3m", "property": "magnetic ground state among collinear orders", "method": {"name": "r²SCAN", "program": "dft", "known_error": "On metals of V to Ni other than oxides and halides in our tests, it told rightly whether a magnet has a net moment or is an antiferromagnet in 82 of 96, made strong magnets' net moments 14% too large on average, and gave moments to 13 of 22 that have no magnetic order. Its competing phases and elements may have used any of our builds. Put on one zero, their energies agreed within 0.13 meV per atom in nine of ten, but about one magnetic run in fifty ended in another state."}, "notes": ["The moments are spins alone, and a site's is that within a sphere whose radius is about 0.4 of its atom's shortest bond.", "A label such as Y1 counts that element's sites, in the structure's order.", "Moments that are too large can reverse the polarisation's sign, as they do in iron.", "In our tests r²SCAN made most magnetic metals' net moments too large, a few by over half. A weak moment can be several times too large, and even a large one may not be real."], "caution": "Some of these results are doubtful; see the notes after them.", "structure": {"cell": {"a": 4.951, "c": 24.34}, "sites": [["Y", "3a", 0, 0, 0], ["Y", "3a", 0, 0, 0.1284], ["Y", "3a", 0, 0, 0.5129], ["Mn", "3a", 0, 0, 0.6346], ["Ni", "3a", 0, 0, 0.3171], ["Ni", "3a", 0, 0, 0.8175], ["Ni", "9b", 0.1681, 0.8319, 0.3993], ["Ni", "9b", 0.168, 0.832, 0.9025]], "relaxed_in": "r²SCAN", "starting_structure": "a calculated one from the Alexandria database"}, "values": {"magnetic_order": "ferromagnetic", "kind_of_order_is_decided_in_this_method": true, "net_moment_μB_per_formula_unit": 5.41, "magnetisation_T": 0.37, "site_moments_μB": {"Y1": -0.06, "Y2": -0.07, "Y3": -0.05, "Mn": 4.11, "Ni1": 0.38, "Ni2": 0.14, "Ni3": 0.2, "Ni4": 0.26}, "spin_polarisation_at_fermi_level_percent": -47, "list_of_orders": [{"order": "parallel spins", "energy_meV_per_magnetic_atom": 0}, {"order": "spins opposed in none of the Mn–Mn pairs at 4.95 Å and half at 8.60 Å", "energy_meV_per_magnetic_atom": 7.3}, {"order": "spins opposed in none of the Mn–Mn pairs at 4.95 Å and all at 8.60 Å", "energy_meV_per_magnetic_atom": 17.7}, {"order": "spins opposed in 2/3 of the Mn–Mn pairs at 4.95 Å and 1/3 at 8.60 Å", "energy_meV_per_magnetic_atom": 68}]}, "ground_state": {"method": "r²SCAN", "program": "dft", "energy_above_hull_meV_per_atom": 14}, "notes_on_the_results": {"notes": ["By their coarse meshes of k-points, the list's energies can be several meV off.", "The polarisation is averaged over about 0.1 eV, and is negative since it favours the minority spin.", "This is the lowest state found from six collinear starts. The list's distances and energies, per Mn, are from rougher runs with fewer k-points, on the structure relaxed from parallel spins. With the full k-points, and relaxed only where that promised a gain, the best other state of short period (spins opposed in none of the pairs at 4.95 Å and all at 8.60 Å) lies 18.6 meV per Mn higher. An order that turns over less often, as with two layers up and two down, or unevenly, as with one spin in four, lies closer to parallel spins, at +7.9 meV per Mn with the full k-points, but isn't counted as the best other state. The list leaves out further states, from +71 up."]}}